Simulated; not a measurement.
{"material": "amorphous La₂Si₂O₇", "defect": "C in place of O", "method": "These results are calculated by density functional theory, in the hybrid HSE06 unless a key names another functional. The film is modelled by 6 periodic cells, with no surface, which were chosen from 8 for a low energy, a wide gap and few dangling bonds. First the learned potential PET-MAD-S 1.6 quenched them from the melt at about 70 K/ps, with springs to keep hot anions from pairing. r²SCAN then aged each by keeping whichever of over 100 local disturbances lowered it, and r²SCAN+rVV10 relaxed it to zero stress. Plain r²SCAN then relaxed its atoms once more. Each site is a random O atom of a cell. The film only relaxes about the defect, and isn't melted or annealed with it, so an impurity that was there during growth may be bonded otherwise. Our plane-wave PAW DFT code relaxed each charge at fixed volume and spin, first in r²SCAN (500 eV) from distorted starts and from the neighbouring charges' structures, and then in HSE06 (450 eV) from the best of those, at Γ. Spin–orbit coupling and zero-point motion are left out. Charged cells have Kumagai and Oba's correction, and vertical levels that of Gake et al., both in our own code, with the film's dielectric constants from perturbation theory in r²SCAN, at Γ in one to three of its cells.", "known_error": "In our tests, mostly on vacancies, H and main-group guests in oxides and nitrides, a site's thermodynamic level in HSE06 moved by 0.05 eV in VASP at the same structures (root mean square), by 0.2 in a cell four times as large, and by 0.2 with 60% more starts, which moved a mean of six sites by 0.1. Most hardly moved, and a few by 1 eV or more. Those starts moved HSE06's vertical levels by 0.4 eV, and formation energies in both HSE06 and r²SCAN by 0.2, apart from two sites in Si₃N₄. Where we compared them, HSE06's gaps of such cells lay from about 1.5 eV under measured ones (SiO₂ and AlN) to about 1 over (Nb₂O₅), so whether a level near an edge is in a real film's gap isn't settled.", "check_against_measurements": "In HSE06, eleven vertical levels in amorphous oxides were 0.9 eV from measured absorption, photoemission and detrapping energies (root mean square), which misses our bar of 0.6, though an absorption also has the attraction that these leave out. The error in a change was 1.2 eV, against 2.1 for predicting none. HSE06's thermodynamic levels in two silicate glasses failed against redox potentials in melts: under 80% of pairs were in order, and changes were worse than predicting none. A melt compensates each charge and these cells don't, and the errors follow the defect's charge, by about 1 eV for each unit.", "definitions": "A level is the Fermi level at which two relaxed charges are equal in energy, whatever barrier lies between them. A vertical level keeps the atoms of its first charge, and has no attraction between electron and hole. Each method's edges are its own highest filled and lowest empty levels of the same cell with nothing added. They can be tail states, and they and the film's own traps can lie on the miscoordinated atoms that a fast quench leaves. U is the level at which a charge gains an electron less that at which it loses one. It is given only at sites where every carrier is on or beside the defect, so its mean needn't be the difference of the mean levels. A carrier counts as spread if under about half of it lies in a sphere of 15 atoms' volume. So small a cell can't hold a shallow, hydrogen-like state. A state with no unpaired electron is spin-restricted. Each method has its own state of each charge, which is the lowest that it found, except that one with a spread carrier has to be 0.7 eV lower to count, and one with a carrier trapped elsewhere 0.5 eV. Charges that weren't tried can be lower, as the film itself can trap further carriers. A bond is any contact within 0.45 Å of the covalent radii's sum that no third atom bridges at over 80°. Formation energies have the Fermi level at the method's own valence edge, and exchange atoms with graphite and O₂ molecules. They leave out what the glass itself gained, where undoing the defect shows a gain. An atom's spin or share is that in its Voronoi cell.", "charges_tried": ["+2", "+1", "0", "−1", "−2"], "site": "3 of 6", "place_angstrom": [2.94, 4.69, 10.07], "bonds_of_the_O_that_was_there_in_r2scan": "Si at 1.60, La at 2.52, La at 2.58 Å", "the_host_cells_atoms_by_number_of_bonds_in_r2scan": {"La": {"6": 5, "7": 5, "8": 8, "9": 2}, "O": {"2": 6, "3": 41, "4": 23}, "Si": {"4": 20}}, "structure_before_relaxing_made_from_the_r2scan_host": {"lattice_angstrom": [[11.81, 0.289, 0.08], [0.31, 12.136, 0.123], [0.08, 0.119, 11.095]], "positions_angstrom": {"La1": [2.9, 0.61, 9.01], "La2": [9.07, 11.28, 7.89], "La3": [2.31, 6.81, 6.13], "La4": [4.66, 9.2, 4.37], "La5": [11.25, 7.56, 8.66], "La6": [0.6, 5.82, 1.47], "La7": [6.81, 10.69, 10.8], "La8": [9.57, 10.45, 2.65], "La9": [7.9, 5.48, 3.85], "La10": [0.97, 10.53, 6.26], "La11": [8.56, 6.99, 11.6], "La12": [9.14, 1.71, 4.58], "La13": [5.06, 5.18, 8.79], "La14": [9.19, 1.2, 11.03], "La15": [0.87, 11.96, 1.95], "La16": [0.75, 3.51, 7.18], "La17": [2.43, 9.13, 9.3], "La18": [5.68, 0.38, 2.59], "La19": [8.43, 3.97, 7.58], "La20": [3.41, 3.12, 1.04], "O21": [3.61, 7.03, 4.22], "O22": [7.1, 0.71, 9.63], "O23": [8.94, 7.86, 9.38], "O24": [3.94, 8.6, 0.26], "O25": [1.64, 11.87, 4.22], "O26": [6.65, 7.6, 4.76], "O27": [5.0, 1.09, 6.69], "O28": [6.82, 0.6, 4.6], "O29": [8.92, 9.14, 4.76], "O30": [3.34, 6.92, 8.65], "O31": [2.51, 10.79, 0.04], "O32": [4.67, 9.29, 6.69], "O33": [6.91, 8.97, 8.21], "O34": [2.03, 9.01, 4.79], "O35": [6.86, 9.89, 3.4], "O36": [3.17, 5.23, 2.19], "O37": [11.98, 10.16, 3.12], "O38": [4.77, 1.83, 10.42], "O39": [10.56, 5.8, 10.9], "O40": [9.24, 3.58, 9.91], "O41": [4.37, 11.6, 4.32], "O42": [10.91, 11.25, 0.69], "O43": [5.34, 5.19, 3.84], "O44": [10.7, 5.78, 3.21], "O45": [1.29, 7.5, 2.7], "O46": [10.44, 9.49, 6.88], "O47": [10.03, 0.85, 8.82], "O48": [5.5, 2.84, 2.14], "O49": [9.65, 4.89, 5.37], "O50": [5.05, 7.22, 2.17], "O51": [1.03, 3.55, 1.19], "O52": [6.73, 11.1, 6.85], "O53": [10.39, 2.67, 6.82], "O54": [5.1, 10.7, 8.98], "O55": [7.32, 4.92, 1.54], "O56": [7.09, 2.51, 0.25], "O57": [8.72, 7.52, 6.82], "O58": [2.34, 10.97, 8.01], "O59": [1.3, 5.56, 8.09], "O60": [6.45, 3.23, 8.85], "O61": [10.83, 12.27, 6.54], "O62": [1.3, 6.91, 10.31], "O63": [0.58, 4.98, 5.29], "O64": [9.18, 10.7, 10.1], "O65": [11.88, 3.7, 9.9], "O66": [11.14, 1.9, 0.81], "O67": [4.91, 10.83, 1.3], "O68": [2.7, 1.45, 5.34], "O69": [0.65, 1.19, 7.76], "O70": [4.4, 5.44, 6.44], "O71": [7.17, 6.17, 8.38], "O72": [11.66, 9.65, 9.78], "O73": [9.96, 8.83, 0.77], "O74": [7.87, 11.76, 1.43], "O75": [10.86, 7.32, 5.41], "O76": [6.65, 8.42, 11.42], "O77": [1.23, 8.38, 7.42], "O78": [2.95, 1.18, 2.58], "O79": [3.14, 2.72, 7.54], "O80": [4.57, 3.16, 5.2], "O81": [2.78, 9.71, 2.43], "O82": [7.78, 1.22, 6.79], "O83": [5.24, 6.3, 10.8], "O84": [10.06, 0.36, 3.17], "O85": [8.05, 2.83, 2.81], "O86": [6.83, 4.41, 5.77], "O87": [8.32, 7.65, 2.77], "O88": [1.84, 1.67, 10.84], "O89": [10.46, 5.19, 8.32], "Si90": [5.71, 10.0, 7.66], "Si91": [2.77, 0.45, 4.03], "Si92": [7.58, 8.55, 3.9], "Si93": [3.86, 2.16, 6.22], "Si94": [6.98, 3.34, 1.68], "Si95": [10.54, 10.11, 10.84], "Si96": [2.23, 5.96, 9.38], "Si97": [3.55, 10.04, 1.01], "Si98": [6.31, 2.08, 9.98], "Si99": [10.89, 1.29, 7.54], "Si100": [7.85, 7.6, 8.21], "Si101": [5.18, 7.51, 0.56], "Si102": [0.5, 2.51, 0.08], "Si103": [10.47, 4.58, 9.84], "Si104": [1.49, 8.96, 3.25], "Si105": [4.2, 6.11, 3.05], "Si106": [10.94, 5.74, 4.8], "Si107": [9.76, 8.39, 5.94], "Si108": [5.27, 4.61, 5.38], "Si109": [6.45, 0.54, 6.17], "C110": [2.94, 4.69, 10.07]}}, "gap_in_hse06_ev": 5.94, "gap_in_r2scan_ev": 4.68, "levels": [{"charges": "+2/+1", "above_valence_edge_in_hse06_ev": 2.77, "below_conduction_edge_in_hse06_ev": 3.17, "above_valence_edge_in_r2scan_ev": 1.77}, {"charges": "+1/0", "above_valence_edge_in_hse06_ev": 3.24, "below_conduction_edge_in_hse06_ev": 2.7, "above_valence_edge_in_r2scan_ev": 2.46}, {"charges": "0/−1", "above_valence_edge_in_hse06_ev": 3.87, "below_conduction_edge_in_hse06_ev": 2.06, "above_valence_edge_in_r2scan_ev": 2.92}, {"charges": "−1/−2", "above_valence_edge_in_hse06_ev": 4.39, "below_conduction_edge_in_hse06_ev": 1.55, "above_valence_edge_in_r2scan_ev": 3.58}], "vertical_levels": [{"from_charge": "+1", "to_charge": "+2", "above_valence_edge_in_hse06_ev": 0.8, "below_conduction_edge_in_hse06_ev": 5.14}, {"from_charge": "+1", "to_charge": "0", "above_valence_edge_in_hse06_ev": 4.49, "below_conduction_edge_in_hse06_ev": 1.45}, {"from_charge": "0", "to_charge": "+1", "above_valence_edge_in_hse06_ev": 2.0, "below_conduction_edge_in_hse06_ev": 3.94}, {"from_charge": "−1", "to_charge": "0", "above_valence_edge_in_hse06_ev": 2.45, "below_conduction_edge_in_hse06_ev": 3.49}, {"from_charge": "−1", "to_charge": "−2", "above_valence_edge_in_hse06_ev": 5.59, "below_conduction_edge_in_hse06_ev": 0.35}, {"from_charge": "−2", "to_charge": "−1", "above_valence_edge_in_hse06_ev": 3.25, "below_conduction_edge_in_hse06_ev": 2.69}], "u_by_charge_in_hse06_ev": {"+1": 0.47, "0": 0.64, "−1": 0.51}, "states_in_hse06": [{"charge": "+2", "unpaired_electrons": 0, "carriers": "on or beside the defect", "lowest_of_the_charges_tried_at_fermi_levels": "below 2.77 eV", "formation_energy_in_r2scan_ev": 4.08, "correction_included_in_hse06_ev": 0.4, "bonds_of_the_added_C": "O at 1.44, O at 1.47, Si at 1.93 Å", "new_bonds_between_anions": ["O36–C110 at 1.47 Å", "O83–C110 at 1.44 Å"], "other_minima": [{"uncorrected_energy_over_this_in_hse06_ev": 0.39, "unpaired_electrons": 2}], "unpaired_electrons_tried_in_either_method": [0, 2], "starts": {"HSE06": 3, "r²SCAN": 15}, "largest_force_ev_per_angstrom": 0.032, "relaxed_positions_of_atoms_that_moved_over_0.15_angstrom": {"La3": [2.2, 6.64, 5.98], "La6": [0.39, 5.8, 1.52], "La10": [0.9, 10.29, 6.09], "La11": [8.39, 6.98, 11.55], "La12": [9.36, 1.8, 4.56], "La13": [4.96, 5.16, 8.59], "La15": [0.83, 11.94, 2.1], "La16": [0.92, 3.52, 7.5], "La17": [2.18, 9.18, 9.34], "La18": [5.86, 0.28, 2.61], "La20": [3.49, 2.77, 1.03], "O21": [2.76, 6.02, 3.81], "O24": [3.8, 8.77, 0.21], "O25": [1.75, 11.69, 4.35], "O26": [6.47, 7.63, 4.65], "O27": [5.27, 1.35, 6.31], "O28": [7.2, 0.5, 4.52], "O29": [8.84, 9.03, 4.68], "O30": [3.43, 7.19, 8.97], "O31": [2.48, 10.96, -0.07], "O32": [4.83, 9.53, 6.58], "O33": [6.92, 9.2, 8.29], "O34": [2.2, 8.67, 4.55], "O36": [3.4, 5.21, 1.43], "O37": [11.98, 10.07, 3.31], "O39": [10.39, 5.73, 11.03], "O43": [5.21, 5.3, 3.67], "O44": [10.79, 5.67, 3.41], "O45": [1.37, 7.71, 2.07], "O48": [5.58, 2.7, 2.2], "O49": [9.52, 4.76, 5.43], "O50": [4.61, 7.38, 2.23], "O51": [1.17, 3.64, 1.1], "O52": [6.88, 11.3, 6.87], "O54": [5.13, 10.96, 8.89], "O57": [8.47, 7.56, 6.83], "O58": [2.19, 10.85, 7.88], "O59": [2.24, 5.04, 8.61], "O61": [11.01, 12.26, 6.57], "O62": [1.08, 6.83, 10.25], "O63": [0.43, 4.96, 5.66], "O69": [0.77, 1.24, 7.86], "O70": [4.38, 5.78, 6.3], "O71": [6.9, 6.39, 8.55], "O73": [9.79, 8.85, 0.81], "O75": [10.66, 7.22, 5.56], "O76": [6.46, 8.39, 11.43], "O77": [1.13, 8.17, 7.34], "O78": [2.78, 1.07, 2.59], "O79": [3.31, 2.62, 7.55], "O80": [4.23, 3.46, 5.15], "O81": [2.71, 9.95, 2.36], "O82": [7.95, 1.43, 6.7], "O83": [4.92, 6.34, 10.99], "O86": [6.64, 4.5, 5.72], "O87": [8.21, 7.49, 2.73], "O88": [1.93, 1.8, 10.68], "Si90": [5.79, 10.23, 7.62], "Si96": [2.47, 6.15, 9.79], "Si97": [3.5, 10.24, 0.94], "Si100": [7.7, 7.73, 8.27], "Si101": [4.93, 7.68, 0.64], "Si104": [1.53, 8.93, 3.05], "Si105": [3.96, 5.97, 2.81], "Si106": [10.84, 5.64, 5.02], "Si107": [9.58, 8.35, 5.95], "Si108": [5.12, 4.8, 5.25], "Si109": [6.68, 0.67, 6.04], "C110": [3.74, 5.51, 11.1]}}, {"charge": "+1", "unpaired_electrons": 1, "carriers": "on or beside the defect", "lowest_of_the_charges_tried_at_fermi_levels": "above 2.77 eV and below 3.24 eV", "formation_energy_in_r2scan_ev": 5.86, "correction_included_in_hse06_ev": 0.12, "bonds_of_the_added_C": "O at 1.44, Si at 1.88, La at 2.56, La at 2.73 Å", "new_bonds_between_anions": ["O83–C110 at 1.44 Å"], "atoms_with_most_spin": [{"atom": "C110", "spin": 0.7}], "other_minima": [{"uncorrected_energy_over_this_in_hse06_ev": 2.5, "unpaired_electrons": 1, "carriers": "some trapped elsewhere in the film"}], "unpaired_electrons_tried_in_either_method": [1, 3], "starts": {"HSE06": 2, "r²SCAN": 18}, "largest_force_ev_per_angstrom": 0.033, "relaxed_positions_of_atoms_that_moved_over_0.15_angstrom": {"La13": [5.09, 5.11, 8.53], "La17": [2.29, 9.26, 9.33], "La20": [3.44, 3.01, 1.17], "O24": [3.78, 8.61, 0.26], "O30": [3.42, 7.19, 8.59], "O36": [3.09, 5.14, 2.33], "O45": [1.36, 7.55, 2.56], "O50": [4.91, 7.15, 2.11], "O59": [1.63, 5.44, 8.23], "O71": [7.07, 6.26, 8.49], "O73": [9.78, 8.89, 0.79], "O76": [6.43, 8.13, 11.16], "O83": [4.65, 6.16, 10.85], "O85": [8.11, 2.97, 2.86], "O88": [1.94, 1.77, 10.75], "Si96": [2.41, 6.22, 9.43], "Si101": [4.92, 7.45, 0.52], "C110": [3.55, 5.26, 10.57]}}, {"charge": "0", "unpaired_electrons": 0, "carriers": "on or beside the defect", "lowest_of_the_charges_tried_at_fermi_levels": "above 3.24 eV and below 3.87 eV", "formation_energy_in_r2scan_ev": 8.31, "bonds_of_the_added_C": "O at 1.58, Si at 1.80, La at 2.49, La at 2.61, La at 3.27 Å", "new_bonds_between_anions": ["O83–C110 at 1.58 Å"], "other_minima": [{"uncorrected_energy_over_this_in_hse06_ev": 0.27, "unpaired_electrons": 2}], "unpaired_electrons_tried_in_either_method": [0, 2], "starts": {"HSE06": 2, "r²SCAN": 20}, "largest_force_ev_per_angstrom": 0.027, "relaxed_positions_of_atoms_that_moved_over_0.15_angstrom": {"La6": [0.78, 5.78, 1.4], "La13": [5.03, 5.08, 8.68], "La17": [2.3, 9.26, 9.31], "O24": [3.77, 8.59, 0.27], "O30": [3.37, 7.19, 8.59], "O36": [3.08, 5.09, 2.46], "O44": [10.91, 5.8, 3.19], "O45": [1.41, 7.57, 2.52], "O50": [4.89, 7.12, 2.12], "O59": [1.52, 5.5, 8.23], "O62": [1.23, 7.12, 10.21], "O63": [0.58, 5.07, 5.42], "O71": [7.13, 6.21, 8.52], "O73": [9.74, 8.91, 0.78], "O76": [6.41, 8.1, 11.19], "O83": [4.62, 6.14, 10.83], "Si96": [2.37, 6.2, 9.45], "Si101": [4.9, 7.4, 0.52], "C110": [3.38, 5.19, 10.55]}}, {"charge": "−1", "unpaired_electrons": 1, "carriers": "on or beside the defect", "lowest_of_the_charges_tried_at_fermi_levels": "above 3.87 eV and below 4.39 eV", "formation_energy_in_r2scan_ev": 11.23, "correction_included_in_hse06_ev": 0.13, "bonds_of_the_added_C": "Si at 1.77, La at 2.52, La at 2.62, La at 3.14 Å", "atoms_with_most_spin": [{"atom": "C110", "spin": 0.77}], "unpaired_electrons_tried_in_either_method": [1], "starts": {"HSE06": 1, "r²SCAN": 14}, "largest_force_ev_per_angstrom": 0.037, "relaxed_positions_of_atoms_that_moved_over_0.15_angstrom": {"La6": [0.79, 5.73, 1.33], "O44": [10.91, 5.76, 3.15], "O45": [1.38, 7.51, 2.49], "O51": [0.98, 3.39, 1.41], "O62": [1.24, 7.13, 10.21], "O72": [11.53, 9.72, 9.7], "O76": [6.67, 8.57, 11.56], "O83": [5.46, 6.46, 10.75], "C110": [2.93, 4.73, 10.33]}}, {"charge": "−2", "unpaired_electrons": 0, "lowest_of_the_charges_tried_at_fermi_levels": "above 4.39 eV", "formation_energy_in_r2scan_ev": 14.82, "correction_included_in_hse06_ev": 0.49, "bonds_of_the_added_C": "Si at 1.73, La at 2.42, La at 2.48, La at 3.23 Å", "unpaired_electrons_tried_in_either_method": [0], "starts": {"HSE06": 1, "r²SCAN": 8}, "largest_force_ev_per_angstrom": 0.015, "relaxed_positions_of_atoms_that_moved_over_0.15_angstrom": {"La6": [0.79, 5.75, 1.33], "La7": [6.73, 10.83, 10.76], "La11": [8.4, 7.01, 11.54], "La13": [4.98, 5.27, 8.93], "La16": [0.8, 3.62, 7.43], "O29": [9.01, 9.05, 4.66], "O33": [6.86, 8.85, 8.11], "O36": [3.16, 5.15, 2.34], "O38": [4.79, 1.63, 10.47], "O44": [10.96, 5.72, 3.22], "O45": [1.38, 7.51, 2.52], "O51": [0.96, 3.42, 1.41], "O59": [1.23, 5.76, 8.09], "O62": [1.23, 7.13, 10.23], "O63": [0.62, 4.93, 5.45], "O65": [11.77, 3.7, 10.07], "O66": [11.03, 1.88, 0.92], "O69": [0.64, 1.29, 7.91], "O71": [7.26, 6.09, 8.24], "O72": [11.5, 9.76, 9.7], "O76": [6.69, 8.72, 11.72], "O78": [2.95, 1.03, 2.55], "O79": [3.12, 2.57, 7.5], "O83": [5.76, 6.61, 10.73], "O88": [1.69, 1.58, 10.93], "Si101": [5.29, 7.66, 0.62], "Si102": [0.42, 2.48, 0.23], "C110": [2.95, 4.69, 10.25]}}]}